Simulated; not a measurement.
{"formula": "NpH2Br", "space_group": "R-3m", "property": "orbital make-up of the electronic states", "method": {"name": "r²SCAN+rVV10, with Löwdin's projections of the states", "program": "our DFT code", "known_error": "In our tests on 61 crystals, our DFT code and VASP agreed within 0.05 eV on a centre and 1 point on a share nine times in ten, but another choice of orbitals often changes a share by 10 to 60% of itself, and typically moves a centre by 0.1 eV, or by 0.3 for an early metal's d and 0.7 for a metal's p."}, "notes": ["Our DFT code projects the states on free atoms' orbitals, made orthogonal by Löwdin's method, and our own script averages over energy, so counts and shares are approximate.", "A shell's centre is the mean energy of the middle 80% of its filled states, over all its element's atoms, and its marks are the means around their 10% and 90% points. Its count includes its share of the bonds, so a formally empty shell has one too.", "Energies are from the valence-band top, and states are counted down to −12 eV, or −17 for Np 6d and Br 4p. A shell may have gaps between its marks, so its centre is a mean and needn't be a level. Weight in a distant band can pull a mark far out, and the centre too.", "In reality the 5f states of Np are much changed by spin–orbit coupling and by correlation, which are left out, so their figures are only a rough guide.", "The shares of the highest filled and the lowest empty state are means over any states that are degenerate with them. Those within 0.3 eV can differ, since a flatter band nearby can outweigh that state.", "The rest of the states lies in shells that aren't named, such as most elements' outer s, or in no orbital, as between the atoms. Most metals' empty p shells aren't projected on, so their neighbours' counts and shares take in part of that weight.", "The d shell of Np is wide enough to take in part of the neighbours' states, so its weight in the filled states can be too high.", "These states are calculated without spin–orbit coupling, which would split Br 4p.", "The remaining notes are on the crystal's structure and ground state.", "A partly filled 5f shell has several states in r²SCAN, and a calculation can end in one that is up to 0.1 eV per atom above the lowest, with another gap and another ranking of the magnetic orders.", "The ground state's moments on neptunium are the spins alone, without the orbital moments that spin–orbit coupling brings. The real moments on neptunium, and their order, may be quite different, or they may vanish.", "r²SCAN puts the filled 5f levels of neptunium too high and the empty ones too low, so the real gap may be much wider than r²SCAN's.", "With spin–orbit coupling a gap in r²SCAN+rVV10 is usually too narrow, so it needn't be nearer the real one than the gap without.", "r²SCAN+rVV10 can choose the wrong magnetic order, or give one to a crystal that really has none."], "caution": "The crystal's structure or ground state is in some doubt; see the notes after the results.", "structure": {"cell": {"a": 3.871, "c": 31.203}, "sites": [["Np", "6c", 0, 0, 0.114], ["H", "6c", 0, 0, 0.1878], ["H", "6c", 0, 0, 0.4541], ["Br", "6c", 0, 0, 0.2833]], "relaxed_in": "r²SCAN+rVV10", "starting_structure": "a calculated one, made by putting other elements into a structure from the Materials Project or the Crystallography Open Database and relaxing it with the learned potential PET-OMat"}, "values": {"filled_shells": {"Np 6d": {"electrons_per_atom": 2.0, "centre_eV": null, "lower_mark_eV": null, "upper_mark_eV": -2.2}, "Np 5f": {"electrons_per_atom": 4.2, "centre_eV": -0.35, "lower_mark_eV": -1.8, "upper_mark_eV": -0.1}, "H 1s": {"electrons_per_atom": 1.1, "centre_eV": -3.86, "lower_mark_eV": -5.8, "upper_mark_eV": -2.8}, "Br 4p": {"electrons_per_atom": 5.2, "centre_eV": -3.7, "lower_mark_eV": -4.9, "upper_mark_eV": -2.9}}, "shares_within_0.3_eV_of_the_valence_band_top_percent": {"Np 5f": 93, "Np 6d": 4, "Br 4p": 2, "H 1s": 1}, "shares_within_0.3_eV_of_the_conduction_band_bottom_percent": {"Np 5f": 72, "Np 6d": 22, "Br 4p": 3, "H 1s": 1, "the rest": 2}, "shares_of_the_highest_filled_state_percent": {"Np 5f": 88, "Np 6d": 5, "Br 4p": 4, "H 1s": 3}, "shares_of_the_lowest_empty_state_percent": {"Np 5f": 76, "Np 6d": 18, "H 1s": 1, "Br 4p": 1, "the rest": 3}}, "ground_state": {"method": "r²SCAN+rVV10", "program": "our DFT code", "energy_above_hull_meV_per_atom": 4, "magnetic_order": "antiferromagnetic"}, "notes_on_the_results": {"notes": ["Part of Np 6d lies far down, among the s bands, which pull its lower mark down to −8.0 eV, and can pull its centre too, which comes out at −4.02 eV, so neither is given as a value.", "The remaining notes are on the crystal's structure and ground state.", "A distortion to a lower symmetry strains the crystal by up to 0.3% and shifts atoms by up to 0.06 Å, which is averaged out in the structure that is given."]}, "run_times": {"this_property": ["Our DFT code, r²SCAN+rVV10 single point with density of states (8 atoms, 8×8×8 k-mesh, 17×17×17 k-mesh for the density of states, spin-polarised): 2.4 min on 16 vCPUs (AMD EPYC)."]}}